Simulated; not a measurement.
{"fragment": "SiCl3OH", "formula": "SiHOCl3", "covered_by": "O*, 16 in the cell, or 12.9 a nm²", "face": "tetragonal WSi₂(112)", "about": "Part of a network of reactions for the thermal atomic layer deposition of WSi2 on itself. The slab was cut from the crystal at rev-vdW-DF2's lattice (a = 3.226, c = 7.858 Å), and is 8.4 Å thick, with its lowest 57% of atoms held and Si outermost. In rev-vdW-DF2 it had the lowest surface energy of 19 endings of 9 low-index faces that aren't polar, each in its smallest cell, at chemical potentials midway between those of the film's equilibria with its two neighbouring solids. In rev-vdW-DF2's tests of this slab with Cl, CO and an adatom, a finer k-mesh than the energies' moved an energy of adsorption by up to 0.005 eV (0.3%), a wider cell (where the site was the same) by 0.04 eV (2.4%), and more held layers by 0.09 eV (5.5%), where the percentages are of those energies' mean size. Its outer atoms shift off their symmetric places, in patterns that lie within 0.02 eV a cell of one another. The film is taken to be this form of the crystal, though it may grow in another, or be amorphous.", "method": "Plane-wave PAW DFT in our DFT code. rev-vdW-DF2 made the structures and vibrations, from starts that learned potentials proposed, and r²SCAN+rVV10, optB88-vdW and RPBE are single points on those structures. optB88-vdW is close kin to rev-vdW-DF2, so their agreement shows little. RPBE has no dispersion, so it binds large fragments too weakly, to the slab and to each other. A star marks what is adsorbed. Energies are electronic, with no zero-point energy unless they say so. PET-MAD ran with D3 dispersion. The slab is W24Si60, with its lowest 48 atoms held, in a cell of 1.24 nm² by 27.5 Å, with a dipole correction. Its k-mesh is 2×2 shifted for structures and 3×3 for energies, which are extrapolated from a Gaussian smearing of 0.2 eV. Each energy had a search for lower electronic states. rev-vdW-DF2's also tested for a magnet, and the other methods have spin only where it found one. In a bond or a structure the slab's atoms are marked (s) and the layer's (l), and z is from the slab's highest atom under the layer alone. Atoms count as bonded within 1.22 times the sum of their covalent radii plus 0.1 Å, and hollows of different stacking aren't told apart. Wavenumbers are with the slab held still, so by the reduced mass the stretch of a bond to one of its atoms is too low, by up to about half where that atom is much the lighter. The layer is held still too, so the stretch of a heavy atom's bond to one of its light atoms can be several times too low. The layer's copies are spectators, and whatever the equation names is added to them. Every structure has that same count, which stay whole on the slab but are arranged anew, and its energy is taken against the layer alone, as its own search arranged it, which needn't be the lowest way. What is added can squeeze the spectators into the rest of a small cell, which can cost more than on a wide face at this coverage. Only a metal atom that is added, bare or in a complex, may bond to spectators, and not if one of its ligands is their like. Any other bond to one counts as another species, and so as another step. Whether such a layer would form, or last at a process's temperature, isn't tested here.", "the_layer_alone_in_rev-vdW-DF2": {"copies_by_their_bonds": {"O to 2 Si": 12, "O to 2 Si and 1 W": 3, "O to 1 Si and 1 W": 1}, "copies_under_a_slab_atom": 3, "it_rebuilds_the_face": "It moves atoms of the slab by up to about 1.7 Å."}, "known_errors": ["Against 9 binding energies of H, O and small molecules on Ru, Rh and Ir, derived from measurements, the mean absolute error was 0.33 eV (29% of the mean size) in rev-vdW-DF2, 0.49 (43%) in r²SCAN+rVV10, 0.33 (29%) in optB88-vdW and 0.29 (25%) in RPBE. In rev-vdW-DF2, all of them were too strong. RPBE's error is mostly that of NH₃ and two alkanes, which it binds too weakly or not at all. In rev-vdW-DF2, 7 differences between them of over 0.2 eV (0.61 on average) were 25% off, and 100% had the right sign. So rev-vdW-DF2 missed our pass mark (0.2 eV and 25%, with differences under 50% off and 85% right in sign). Trends between faces are barely tested. No measured case had a halogen, a precursor or a large ligand, or was on Mo or a compound.", "That check is of clean faces. Among spectators only two values were checked, water's binding among O on Ru and CO's barrier to burning among O on Rh (with 0.44 of a layer, against the measured 0.5), and the mean absolute error was 0.18 eV (20% of the mean size) in rev-vdW-DF2, 0.33 (37%) in r²SCAN+rVV10, 0.18 (21%) in optB88-vdW and 0.27 (30%) in RPBE. These are too few for a pass.", "A lower arrangement may exist. A fragment that is no step's reactant has seldom had such a start.", "Of 161 random states and tops on covered faces, a search twice as long from another seed found one lower by over 0.1 eV for 29 (18%), by 1.12 eV at most, and only a higher one for 25. It found one for 1 of the 2 that had none.", "In 14 random cases with no spin in the narrower cells, VASP's r²SCAN+rVV10 gave the saddles' heights over their two ends within 0.008 eV of this program's on average (1.0% of their mean size), and 0.04 eV at worst."], "search": "The learned potential PET-MAD relaxed 112 starts, and then 64 changes to the lowest. The starts brought the free molecule down onto the layer or into a hole in it, or took its poses from the clean face, so a lower form may lie behind a barrier. Some were set aside, as it bonded to a spectator (34 starts); one of the slab's atoms left its site (5 starts). Another learned potential relaxed the lowest again. DFT relaxed 5 of the proposed structures.", "reaction": "SiCl3OH(g) → SiCl3OH*", "its_energy_eV": {"covered": {"rev-vdW-DF2": -1.09, "r²SCAN+rVV10": -1.16, "optB88-vdW": -1.26, "RPBE": -0.03, "range": "1.23 eV, 139% of their mean size (0.17 eV without RPBE)", "signs": "too near zero to tell"}, "clean": {"rev-vdW-DF2": -0.54, "r²SCAN+rVV10": -0.59, "optB88-vdW": -0.63, "RPBE": 0.12}}, "rise_from_the_clean_face_eV": {"rev-vdW-DF2": -0.56, "r²SCAN+rVV10": -0.56, "optB88-vdW": -0.63, "RPBE": -0.15, "range": "0.48 eV, 101% of their mean size (0.07 eV without RPBE)", "signs": "agree"}, "in_rev-vdW-DF2": {"bonded": "O to 1 Si", "bonded_on_the_clean_face": "no bond to the slab", "bonds_to_the_slab_Å": {"O1–Si(s)": [1.88]}, "own_bonds_Å": {"O1–H2": 1.03, "O1–Si3": 1.7, "Si3–Cl4": 2.01, "Si3–Cl5": 2.03, "Si3–Cl6": 2.03}, "bader_charge_e": -0.03, "bader_charges_e": {"O1": -1.51, "H2": 0.64, "Si3": 2.97, "Cl4": -0.7, "Cl5": -0.71, "Cl6": -0.71}, "work_function_eV": {"the_layer_alone": 5.9, "with_it": 5.25}, "to_the_nearest_spectators_Å": ["H2–O(l) 1.58", "O1–O(l) 2.67", "O1–O(l) 3.15"], "structure_Å": "O1 0.00 0.00 1.43; H2 0.95 0.37 1.24; Si3 -0.38 -0.41 3.03; Cl4 -1.46 1.06 3.87; Cl5 -1.40 -2.17 3.00; Cl6 1.43 -0.62 3.93; Si(s) -1.05 0.05 -0.13; O(l) 2.25 1.09 0.72; O(l) -1.09 -1.68 -0.34; O(l) 0.39 3.10 1.01"}, "notes": ["SiCl3OH* is bound differently on the clean face (no bond to the slab), so the two faces' values are of unlike states."], "doubts": ["Some of these results are doubtful; see the notes after them."], "notes_on_the_results": {"doubts": ["SiCl3OH*, with the layer, moves an atom of the slab by about 1.67 Å, so it doesn't simply lie on the face as that was cut.", "On PET-MAD 37 of 112 starts of SiCl3OH* broke up, so it may split where it reaches the slab, as most of those starts put it in a ready hole in the layer. Its state is only the lowest that stayed whole."]}, "run_times": ["a search for a fragment's layers with the learned potential PET-MAD (113 atoms): 4,256 s on 16 vCPUs (AMD EPYC).", "anneals by molecular dynamics, and relaxations with a learned potential, and not DFT (100 atoms): 118 s on one shared H100.", "relaxations with a learned potential, and not DFT, 2 runs (100 to 106 atoms): 1 to 2 s each on one shared H100.", "rev-vdW-DF2 relaxation of a slab in our DFT code, 8 runs (100 to 106 atoms): 111 to 252 s each on 16 vCPUs (AMD EPYC, Intel Xeon).", "rev-vdW-DF2 single point on a slab in our DFT code, with a search for lower electronic states, 4 runs (100 to 106 atoms): 39 to 603 s each on 16 vCPUs (AMD EPYC, Intel Xeon).", "a search for a fragment's poses with the learned potential PET-MAD (90 atoms): 833 s on 16 vCPUs (AMD EPYC).", "a search for a fragment's poses among spectators with the learned potential PET-MAD (106 atoms): 1,834 s on 16 vCPUs (Intel Xeon).", "r²SCAN+rVV10 single point on a slab in our DFT code, with a search for lower electronic states, 2 runs (100 to 106 atoms): 160 to 207 s each on 16 vCPUs (AMD EPYC, Intel Xeon).", "optB88-vdW single point on a slab in our DFT code, with a search for lower electronic states, 2 runs (100 to 106 atoms): 50 to 108 s each on 16 vCPUs (AMD EPYC, Intel Xeon).", "RPBE single point on a slab in our DFT code, with a search for lower electronic states, 2 runs (100 to 106 atoms): 57 to 95 s each on 16 vCPUs (AMD EPYC, Intel Xeon).", "rev-vdW-DF2 force constants of an adsorbate by finite differences in our DFT code (106 atoms): 544 s on 16 vCPUs (AMD EPYC)."]}